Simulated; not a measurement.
{"formula": "Ni2P2Se3S3", "space_group": "P1", "property": "surface energy and band edges", "of": {"face": "(-1 1 1)", "terminations": ["P, with Ni2Se3S3 at 0.50 Å beneath it as cut", "P, with Ni2Se3S3 at 0.54 Å beneath it as cut"]}, "method": {"name": "r²SCAN+rVV10 on a slab, with HSE06 for the band edges that are marked so", "program": "dft"}, "notes": ["The cut breaks 3.8 Ni–S (2.44 to 2.46 Å), 2.6 P–Se (2.20 Å) and 1.3 Ni–Se (2.55 Å) bonds per nm², for the two new faces together.", "The slab's two sides differ, so its energy and stress are their means, and any pair of numbers is in the order of the terminations.", "The slab is bare and stoichiometric. A learned potential (PET-OMat) chose its cut and starting positions, from which r²SCAN+rVV10 relaxed it, with its middle held.", "The remaining notes are on the crystal's structure and ground state.", "Without a U, the gap in r²SCAN+rVV10 of a compound with moments on an open d shell can be several times too narrow.", "r²SCAN+rVV10 can choose the wrong magnetic order, or give one to a crystal that really has none."], "caution": "Some of these results are doubtful; see the notes after them.", "values": {"mean_surface_energy_J_per_m2": null, "ionisation_energy_eV": null, "electron_affinity_eV": null}, "structure": {"cell": {"a": 5.939, "b": 5.971, "c": 6.772, "alpha": 81.47, "beta": 73.55, "gamma": 60.52}, "sites": [["Ni", "1a", 0, 0, 0], ["Ni", "1a", 0.3332, 0.3441, 0.0014], ["P", "1a", 0.6251, 0.6572, 0.1618], ["P", "1a", 0.7108, 0.6722, 0.827], ["Se", "1a", 0.0968, 0.3228, 0.7473], ["Se", "1a", 0.2447, 0.0108, 0.2477], ["Se", "1a", 0.7422, 0.0269, 0.7486], ["S", "1a", 0.3914, 0.6734, 0.7688], ["S", "1a", 0.5988, 0.3244, 0.2279], ["S", "1a", 0.9367, 0.664, 0.2277]], "relaxed_in": "r²SCAN+rVV10", "starting_structure": "a calculated one from the Alexandria database", "slab": {"atoms": 140, "thickness_A": 18.0, "surface_cell": {"a": 10.19, "b": 15.71, "gamma": 103.1}}}, "ground_state": {"method": "r²SCAN+rVV10", "program": "dft", "energy_above_hull_meV_per_atom": 5, "magnetic_order": "antiferromagnetic"}, "notes_on_the_results": {"notes": ["The slab, or the cell that it's set against, may not have kept the crystal's state of spins and orbitals, since the slab has under a quarter of that cell's gap. So its figures are unreliable, and none is given as a value."], "on_the_method": {"known_error": "None applies, since it gives no value."}}, "run_times": {"this_property": ["The learned potential PET-OMat, first guess at the structure, which DFT may not use (20 atoms): 9 s on 4 vCPUs (AMD EPYC).", "The learned potential PET-OMat, screening and relaxations of candidate slabs, 5 runs: from 14 s (at most 96 atoms) to 4.0 min (at most 96 atoms, 13 faces) on 16 vCPUs (AMD EPYC), summing to 11 min.", "r²SCAN+rVV10 single point, 22 runs (spin-polarised): from 20 s (20 atoms, 32 k-points) to 29 min (100 atoms, 24 k-points, cell with vacuum) on 16 vCPUs, summing to 2.0 h.", "r²SCAN+rVV10 single point, 3 runs (140 atoms, 24 k-points, spin-polarised, cell with vacuum): 8.1 to 21 min each on 32 vCPUs, summing to 40 min.", "r²SCAN+rVV10 relaxation in a fixed cell, 8 runs (spin-polarised, cell with vacuum): from 3.8 min (80 atoms, 4 k-points, 7 steps) to 24 min (100 atoms, 12 k-points, 8 steps) on 16 vCPUs (Intel Xeon), summing to 74 min.", "r²SCAN+rVV10 relaxation in a fixed cell (140 atoms, 12 k-points, spin-polarised, cell with vacuum, 7 steps): 12 min on 32 vCPUs (Intel Xeon).", "r²SCAN+rVV10 single point with band energies, 4 runs (spin-polarised): from 20 s (20 atoms, 18 k-points, bands at 1 k-point) to 22 min (120 atoms, 9 k-points, bands at 14 k-points, cell with vacuum) on 16 vCPUs (Intel Xeon), summing to 54 min.", "HSE06 single point with band energies (20 atoms, 18 k-points, bands at 6 k-points, spin-polarised): 76 s on 16 vCPUs (AMD EPYC).", "HSE06 single point, 2 runs (100 atoms, 4 k-points, spin-polarised, cell with vacuum): 21 to 29 min each on 16 vCPUs (Intel Xeon).", "HSE06 single point, 2 runs (80 atoms, 4 k-points, spin-polarised, cell with vacuum): 6.6 to 15 min each on 32 vCPUs.", "Together these used 121 vCPU-hours.", "These runs were for 5 cuts of its faces together."]}}